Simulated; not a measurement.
{"formula": "Cr3Te2S2", "space_group": "C2/m", "property": "electric field gradients and quadrupole couplings", "method": {"name": "r²SCAN", "program": "dft", "known_error": "In our tests on 74 crystals, none a known magnet or with a U, 83 quadrupole couplings lay typically 10% from the measured ones, but small ones can be far off, and in four salts with nearly degenerate d orbitals Fe's Mössbauer splittings were mostly 1.6 to 3 times too large."}, "notes": ["The gradients are for atoms at rest. Vzz is the tensor's principal value of largest size. A coupling is the size of eQVzz/h, for the isotope's tabulated quadrupole moment Q (Stone, IAEA, INDC(NDS)-0833, 2021). A site's number counts its element's sites in the structure's order.", "Spin–orbit coupling is left out, which can move the gradients at and beside Te. In our tests it moved some heavy elements' by next to nothing, and Bi's in Bi₂Se₃ by over half.", "The gradients are those of the magnetic state, whose order, uneven filling of the orbitals or slight distortion can give a site a gradient or an asymmetry that the structure's symmetry forbids. Where it makes a site's atoms differ, the largest is given. An NQR line leaves out the hyperfine field of that order, which would split it.", "The remaining notes are on the crystal's structure and ground state.", "Without a U, r²SCAN can turn an insulating sulfide or selenide with moments into a metal, as r²SCAN did GaV₄S₈ in our tests, though most such metals had no gap in HSE06 either.", "r²SCAN can give a metal moments that are too large, or that the real one lacks, and can choose the wrong order.", "r²SCAN's large moments on Cr made several metals' volumes over 5% too large in our tests."], "caution": "Some of these results are doubtful; see the notes after them.", "structure": {"cell": {"a": 13.223, "b": 3.803, "c": 6.497, "beta": 112.6}, "sites": [["Cr", "2a", 0, 0, 0], ["Cr", "4i", 0.2627, 0, 0.2233], ["Te", "4i", 0.3734, 0, 0.6893], ["S", "4i", 0.1394, 0, 0.8411]], "relaxed_in": "r²SCAN", "starting_structure": "a calculated one from the Alexandria database"}, "values": {"sites": {"Cr1": {"Vzz_1e21_V_per_m2": -2.33, "asymmetry": 0.14, "isotope": "53Cr", "quadrupole_coupling_size_MHz": 8.44, "highest_NQR_line_MHz": 4.24}, "Cr2": {"Vzz_1e21_V_per_m2": -0.75, "asymmetry": 0.83, "isotope": "53Cr", "quadrupole_coupling_size_MHz": 2.71, "highest_NQR_line_MHz": 1.5}, "Te": {"Vzz_1e21_V_per_m2": -9.04, "asymmetry": 0.39}, "S": {"Vzz_1e21_V_per_m2": 1.92, "asymmetry": 0.2, "Vzz_axis": "towards a neighbouring Cr", "isotope": "33S", "quadrupole_coupling_size_MHz": 3.22, "highest_NQR_line_MHz": 1.62}}}, "ground_state": {"method": "r²SCAN", "program": "dft", "energy_above_hull_meV_per_atom": 14, "magnetic_order": "ferromagnetic"}, "notes_on_the_results": {"notes": ["By Löwdin's projections, S's p orbital along the axis of Vzz holds 1.56 electrons, and the two across it 1.60 each on average. These counts move charge from anions to cations, so they compare only between sites with like neighbours, and to about 0.03 electron. In our tests an imbalance of under 0.2 electron followed the gradient poorly.", "At Cr1, Cr2 and Te, a coarser mesh of k-points may change the gradient by up to a quarter, or by 0.04 × 10²¹ V/m² where it is small.", "Where the asymmetry is near 1, Vzz's sign and axis say little."]}, "run_times": {"this_property": ["r²SCAN single point with electric field gradients, 2 runs (7 atoms, spin-polarised): 53 s (1,280 k-points) and 1.8 min (3,000 k-points) on 16 vCPUs (AMD EPYC).", "r²SCAN single point (7 atoms, 768 k-points, spin-polarised): 42 s on 16 vCPUs (AMD EPYC).", "Together these used 55 vCPU-minutes."]}}